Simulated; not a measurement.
{"material": "amorphous SiO₂/largely crystalline HfO₂ with an oxide layer of 75% Na and 25% Sn", "family": "dipole layers between amorphous silica and largely crystalline hafnia", "design": {"dopant": "Sn", "codopant": "Na", "share": 75}, "added_cations_1e14_per_cm2": {"Na": 5.44, "Sn": 1.81}, "method": "Learned potentials made this structure. NEP89 quenched the two films, and PET-MAD relaxed them, and then, with every mass set to 25 u, melted the middle of the stack at 5000 K, held it at 3200 K for 4.5 ps, cooled it to 1400 K in 9 ps and then to 100 K, and relaxed it. r²SCAN at 500 eV (PAW, Γ point, dipole correction) then relaxed it for up to 12 steps, towards 0.12 eV/Å. Atoms tagged 0 stayed where the potentials put them, and those tagged 2 moved as one body. The undoped stacks' and crystalline oxides' values were calculated beforehand in the DFT code, with the same PAW files. A threshold shift is the vacuum step of a blank, which is the same stack with a layer of HfO₂, less this stack's.", "check_against_measurements": "This method missed its check: for six elements, differences between mean shifts were 0.32 V off, where 0.25 was allowed and predicting no change gives 0.44. That supports a large change's direction, and not its size. The other quantities are unchecked. No measured shift was compared for Na. No measured shift was compared for Sn.", "limits": "There is no silicon channel, gate metal or fixed charge, and the layer was put at the interface by hand. The potentials have no explicit long-range electrostatics. PET-MAD's energies favour large dipoles more than r²SCAN's do, so it probably exaggerates differences between layers. The slab's free faces can set its gap. The melt's height is fixed by an assumed volume for each oxide, which the added thickness mostly repeats.", "note": "This is one small glass. Its step scatters from glass to glass by 0.6 to 1.2 V, depending on the layer, so only the mean of many is a prediction. A state's shares are as the DFT code divides it among the atoms, and another division would give other shares.", "zero_of_the_shifts": "The blank only adds HfO₂ to HfO₂, which should shift nothing, yet its vacuum step lies 0.26 ± 0.05 V from that of the stack with no layer, for an unknown cause. So the zero of these shifts is unsure by about that much, and those from the blank were mostly more negative than the measured ones.", "threshold_shift_of_all_cells_V": {"mean": -1.238, "standard_error": 0.077, "cells": 121, "mean_from_the_stack_with_no_layer": -0.966}, "r2SCAN": {"vacuum_step_hafnia_less_silica_eV": 0.905, "slab_gap_eV": 1.997, "highest_filled_state_shares": {"O": 0.95, "Si": 0.0, "Hf": 0.05, "Na": 0.0, "Sn": 0.0}, "lowest_empty_state_shares": {"O": 0.56, "Si": 0.07, "Hf": 0.01, "Na": 0.03, "Sn": 0.33}, "threshold_shift_V": -2.532, "largest_force_left_eV_per_angstrom": 1.38, "dopants": {"Na": {"effective_coordination_number": 3.98, "oxygen_bond_angstrom": 2.414, "share_of_its_oxygens_on_Si": 0.8, "share_of_its_oxygens_on_Hf": 0.24}, "Sn": {"effective_coordination_number": 4.43, "oxygen_bond_angstrom": 2.015, "share_of_its_oxygens_on_Si": 0.7, "share_of_its_oxygens_on_Hf": 0.5}}, "Si_O_Si_bridges": 43, "oxygens_on_one_Si": 11, "O_O_bonds": 0}, "structure_from_the_learned_potentials": {"cell_angstrom": [10.5, 10.5, 29.0], "elements": "O O O Si O Si Si Si O O O O O O Si O Si Si O O O O O O Si O Si O O Si Si Si O Si O O O Si Si O O O O O O O O Si O O O Si O Si O O O O O O Si O Si O Si O Si O Si O Si O O O O O O O Hf O O O O O O Hf Hf Hf O Hf O Hf O O Hf O O O O O O O O O O Hf O O Hf O O O O Hf O Hf Hf O O O O Hf O Hf O O Hf O O O Hf Hf O O Hf Hf Hf Hf O Hf Hf O O Hf Na Na Na Na Sn O Na O Sn O O O O O Na", "tags": "101000111111111001111000110001010101111100111011101011100000001001110000112112112122122211111222121211211222112211112222212112211111212222212221111111111111111", "positions_angstrom": [[6.867, 6.169, 12.042], [4.009, 0.845, 6.032], [0.092, 3.583, 11.1], [4.506, 9.771, 6.146], [3.148, 3.468, 6.499], [2.521, 4.906, 7.095], [3.514, 4.997, 10.049], [8.169, 3.032, 9.366], [2.874, 9.995, 14.529], [9.178, 8.493, 10.436], [9.119, 4.936, 12.985], [7.788, 9.971, 14.892], [3.008, 6.342, 10.785], [7.537, 9.468, 12.245], [4.352, 9.666, 15.196], [4.399, 2.02, 8.392], [7.486, 9.611, 6.338], [5.582, 1.511, 9.38], [4.508, 8.199, 15.901], [1.796, 1.621, 11.972], [6.502, 3.657, 12.453], [7.993, 0.663, 6.197], [10.472, 0.589, 6.581], [8.596, 8.468, 5.924], [6.807, 2.166, 11.876], [7.554, 4.458, 10.182], [9.773, 7.464, 6.48], [3.448, 8.718, 5.435], [9.188, 4.302, 8.609], [1.631, 3.136, 11.688], [3.411, 1.947, 7.094], [9.032, 8.8, 12.076], [0.634, 7.739, 5.59], [0.033, 4.8, 12.219], [2.069, 1.305, 7.752], [9.437, 8.28, 16.217], [2.296, 8.056, 12.525], [6.898, 10.157, 13.577], [1.738, 7.186, 11.317], [6.69, 2.532, 8.795], [2.666, 6.396, 6.387], [0.243, 10.16, 8.977], [6.883, 1.258, 13.215], [2.72, 3.724, 10.622], [0.44, 6.246, 11.607], [9.349, 5.873, 6.407], [5.788, 10.382, 9.635], [8.904, 9.79, 16.095], [1.292, 8.093, 10.059], [8.902, 1.745, 8.475], [5.443, 1.862, 10.996], [9.834, 4.478, 7.12], [5.037, 4.939, 10.565], [8.033, 6.148, 13.236], [8.127, 2.128, 10.902], [1.863, 9.152, 7.276], [10.144, 7.732, 8.056], [6.03, 9.548, 5.565], [9.42, 3.087, 6.315], [0.948, 4.583, 7.269], [9.185, 1.55, 6.875], [3.348, 5.159, 8.453], [6.456, 4.778, 11.285], [7.209, 9.273, 7.901], [2.166, 7.961, 6.161], [8.901, 7.478, 13.001], [10.435, 8.611, 9.399], [10.278, 9.663, 12.559], [1.078, 0.036, 7.637], [4.611, 9.432, 7.744], [5.838, 8.989, 8.699], [5.655, 7.423, 9.087], [5.371, 9.655, 13.798], [4.636, 4.596, 15.96], [1.695, 4.322, 23.512], [8.789, 5.961, 17.868], [8.363, 4.355, 19.791], [4.134, 0.813, 23.562], [9.788, 0.959, 18.19], [8.592, 2.685, 17.854], [1.73, 2.576, 21.556], [5.721, 9.687, 18.141], [1.694, 0.822, 23.509], [6.947, 7.817, 23.513], [0.34, 9.576, 18.144], [5.572, 4.316, 22.039], [0.324, 4.319, 22.037], [8.24, 6.065, 23.137], [0.584, 4.277, 19.94], [7.166, 2.647, 19.415], [3.085, 4.242, 19.566], [2.16, 6.083, 19.441], [3.82, 6.096, 18.072], [4.137, 4.315, 23.563], [5.572, 0.814, 22.04], [9.385, 0.818, 23.565], [3.086, 7.911, 19.653], [1.732, 9.567, 21.555], [6.526, 4.816, 17.682], [9.388, 4.317, 23.562], [8.389, 7.951, 19.372], [0.796, 6.012, 17.947], [9.703, 2.57, 21.747], [1.376, 4.2, 12.977], [7.312, 6.032, 14.634], [8.238, 9.565, 23.138], [9.708, 9.57, 21.749], [4.455, 2.565, 21.749], [7.213, 9.64, 19.418], [0.597, 2.6, 17.887], [6.982, 6.068, 21.554], [9.706, 6.068, 21.743], [0.612, 7.744, 19.913], [4.552, 4.107, 18.012], [5.821, 7.75, 19.896], [9.808, 4.3, 18.384], [8.237, 2.567, 23.14], [4.457, 9.564, 21.747], [6.983, 9.562, 21.556], [6.947, 4.319, 23.51], [1.696, 7.816, 23.506], [4.49, 0.796, 18.198], [1.733, 6.064, 21.55], [9.964, 7.634, 18.108], [5.811, 2.367, 17.916], [4.457, 6.065, 21.746], [0.321, 0.821, 22.039], [5.802, 0.88, 19.954], [3.065, 0.824, 19.708], [5.757, 4.298, 19.898], [1.876, 9.587, 19.44], [1.967, 2.55, 19.409], [9.388, 7.815, 23.559], [8.344, 0.87, 19.686], [0.324, 7.816, 22.034], [5.575, 7.814, 22.04], [2.988, 6.064, 23.135], [2.987, 2.567, 23.138], [4.137, 7.814, 23.563], [7.152, 6.088, 19.225], [2.988, 9.564, 23.137], [6.98, 2.566, 21.557], [6.944, 0.816, 23.51], [4.506, 8.045, 18.12], [10.259, 1.019, 11.054], [3.552, 0.465, 12.503], [6.739, 1.876, 15.944], [5.008, 7.516, 11.345], [5.996, 5.984, 16.086], [3.151, 9.65, 17.814], [1.919, 1.254, 16.005], [0.55, 0.899, 19.902], [1.189, 8.767, 14.155], [6.379, 7.264, 17.513], [4.763, 0.489, 16.037], [9.988, 0.503, 16.053], [3.264, 2.465, 17.726], [8.195, 10.156, 17.535], [7.73, 6.402, 8.962]]}, "structure_after_r2SCAN": {"cell_angstrom": [10.5, 10.5, 29.0], "elements": "O O O Si O Si Si Si O O O O O O Si O Si Si O O O O O O Si O Si O O Si Si Si O Si O O O Si Si O O O O O O O O Si O O O Si O Si O O O O O O Si O Si O Si O Si O Si O Si O O O O O O O Hf O O O O O O Hf Hf Hf O Hf O Hf O O Hf O O O O O O O O O O Hf O O Hf O O O O Hf O Hf Hf O O O O Hf O Hf O O Hf O O O Hf Hf O O Hf Hf Hf Hf O Hf Hf O O Hf Na Na Na Na Sn O Na O Sn O O O O O Na", "tags": "101000111111111001111000110001010101111100111011101011100000001001110000112112112122122211111222121211211222112211112222212112211111212222212221111111111111111", "positions_angstrom": [[6.94, 6.217, 11.848], [4.009, 0.845, 6.032], [0.096, 3.448, 10.985], [4.506, 9.771, 6.146], [3.148, 3.468, 6.499], [2.521, 4.906, 7.095], [3.458, 5.096, 10.075], [8.14, 3.052, 9.287], [2.668, 10.046, 14.282], [9.092, 8.534, 10.273], [9.109, 4.884, 12.836], [7.642, 9.738, 14.55], [2.962, 6.445, 10.868], [7.417, 9.464, 11.983], [4.246, 9.762, 14.818], [4.399, 2.02, 8.392], [7.486, 9.611, 6.338], [5.609, 1.507, 9.316], [4.574, 8.262, 15.378], [1.834, 1.507, 11.784], [6.52, 3.711, 12.394], [7.993, 0.663, 6.197], [10.472, 0.589, 6.581], [8.596, 8.468, 5.924], [6.815, 2.227, 11.787], [7.409, 4.444, 10.024], [9.773, 7.464, 6.48], [3.448, 8.718, 5.435], [9.188, 4.302, 8.609], [1.629, 3.031, 11.574], [3.411, 1.947, 7.094], [8.914, 8.85, 11.869], [0.634, 7.739, 5.59], [0.017, 4.658, 12.104], [2.069, 1.305, 7.752], [10.055, 8.473, 15.154], [1.792, 7.957, 12.754], [6.737, 10.157, 13.303], [1.601, 7.167, 11.392], [6.704, 2.488, 8.665], [2.666, 6.396, 6.387], [0.243, 10.16, 8.977], [6.891, 1.272, 13.082], [2.697, 3.785, 10.614], [0.446, 6.043, 11.413], [9.349, 5.873, 6.407], [5.775, 10.39, 9.634], [9.061, 9.792, 15.376], [1.234, 8.146, 10.154], [8.902, 1.745, 8.475], [5.455, 1.938, 10.913], [9.834, 4.478, 7.12], [4.961, 5.027, 10.618], [8.125, 6.189, 13.013], [8.126, 2.198, 10.826], [1.863, 9.152, 7.276], [10.144, 7.732, 8.056], [6.03, 9.548, 5.565], [9.42, 3.087, 6.315], [0.948, 4.583, 7.269], [9.185, 1.55, 6.875], [3.348, 5.159, 8.453], [6.421, 4.821, 11.2], [7.209, 9.273, 7.901], [2.166, 7.961, 6.161], [9.004, 7.492, 12.695], [10.434, 8.619, 9.369], [10.109, 9.813, 12.361], [1.078, 0.036, 7.637], [4.611, 9.432, 7.744], [5.838, 8.989, 8.699], [5.655, 7.423, 9.087], [5.173, 9.706, 13.299], [4.793, 4.663, 15.306], [1.883, 4.524, 22.872], [9.024, 6.213, 17.226], [8.558, 4.532, 19.085], [4.322, 1.015, 22.922], [10.06, 1.11, 17.542], [8.832, 2.824, 17.179], [1.918, 2.777, 20.916], [6.012, 9.919, 17.436], [1.882, 1.024, 22.869], [7.135, 8.018, 22.873], [0.707, 9.778, 17.363], [5.76, 4.518, 21.399], [0.511, 4.52, 21.397], [8.428, 6.267, 22.497], [0.774, 4.464, 19.245], [7.389, 2.791, 18.776], [3.287, 4.457, 18.981], [2.357, 6.277, 18.821], [4.072, 6.295, 17.427], [4.325, 4.517, 22.923], [5.759, 1.016, 21.4], [9.572, 1.02, 22.925], [3.284, 8.093, 19.067], [1.92, 9.768, 20.915], [6.692, 5.041, 17.029], [9.575, 4.519, 22.922], [8.604, 8.071, 18.876], [1.021, 6.272, 17.314], [9.891, 2.771, 21.107], [1.302, 4.002, 12.931], [7.431, 6.172, 14.403], [8.426, 9.766, 22.498], [9.896, 9.772, 21.109], [4.643, 2.766, 21.109], [7.406, 9.764, 18.828], [0.827, 2.768, 17.171], [7.17, 6.269, 20.913], [9.894, 6.269, 21.103], [0.798, 7.989, 19.253], [4.769, 4.295, 17.511], [6.033, 7.994, 19.273], [9.994, 4.512, 17.706], [8.425, 2.768, 22.5], [4.644, 9.766, 21.107], [7.171, 9.763, 20.916], [7.134, 4.521, 22.869], [1.884, 8.017, 22.866], [4.72, 1.002, 17.588], [1.92, 6.265, 20.91], [10.169, 7.896, 17.593], [6.028, 2.571, 17.276], [4.645, 6.266, 21.106], [0.508, 1.022, 21.399], [6.032, 1.063, 19.298], [3.273, 1.033, 19.07], [5.976, 4.464, 19.256], [2.129, 9.804, 18.811], [2.158, 2.76, 18.788], [9.576, 8.017, 22.919], [8.57, 0.986, 18.909], [0.511, 8.018, 21.394], [5.763, 8.016, 21.4], [3.175, 6.266, 22.495], [3.174, 2.768, 22.498], [4.324, 8.016, 22.923], [7.381, 6.267, 18.608], [3.176, 9.765, 22.497], [7.168, 2.767, 20.916], [7.131, 1.017, 22.869], [4.754, 8.262, 17.622], [10.181, 1.098, 10.778], [3.715, 0.538, 12.077], [6.573, 2.968, 15.123], [5.093, 7.608, 11.368], [5.872, 6.28, 15.592], [3.442, 9.822, 17.21], [2.235, 2.562, 15.255], [0.736, 1.092, 19.205], [0.856, 9.339, 13.894], [6.596, 7.501, 16.935], [4.762, 0.669, 15.386], [10.144, 0.466, 15.023], [3.489, 2.702, 17.139], [8.722, 9.864, 16.95], [7.739, 6.468, 8.953]]}, "run_times": ["melt and quench of 2 cells with the learned potential PET-MAD, 64 runs (159 atoms): 3,221 to 5,228 s each on 4 vCPUs (AMD EPYC, Intel Xeon).", "r²SCAN relaxation, 124 runs (159 atoms): 97 to 925 s each on 16 vCPUs (AMD EPYC, Intel Xeon).", "HSE06 single point, 4 runs (159 atoms): 355 to 766 s each on 16 vCPUs (AMD EPYC, Intel Xeon)."]}